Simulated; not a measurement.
{"formula": "Sr2CrN3", "space_group": "P-1", "property": "elastic stiffness", "method": {"name": "r²SCAN, from the stresses under strains of about 1% with the atoms relaxed, at 0 K", "program": "dft", "known_error": "In our tests of r²SCAN on semiconductors and insulators without moments, the bulk modulus was typically 6% from the measured one (167 crystals), and the shear modulus 4%, mostly too high (57)."}, "notes": ["The constants are the independent ones, in Voigt's notation, with x along a and y in the plane of a and b.", "The first three moduli are a polycrystal's, as Hill's means of Reuss's and Voigt's bounds, and they give the sound speeds and the Debye temperature. The hydrostatic bulk modulus is a single crystal's, in the limit of zero pressure. The minimum conductivity is Cahill's estimate of what vibrations alone would carry in the same solid fully disordered, at high temperature, and isn't the crystal's.", "An elastically stable crystal can still have unstable vibrations."], "structure": {"cell": {"a": 5.717, "b": 5.952, "c": 6.644, "alpha": 72.94, "beta": 67.99, "gamma": 64.38}, "sites": [["Sr", "2i", 0.084, 0.1851, 0.1699], ["Sr", "2i", 0.3417, 0.557, 0.3031], ["Cr", "2i", 0.3617, 0.0575, 0.6819], ["N", "2i", 0.1327, 0.3541, 0.7372], ["N", "2i", 0.3089, 0.9162, 0.4923], ["N", "2i", 0.4004, 0.8377, 0.909]], "relaxed_in": "r²SCAN", "starting_structure": "a measured one from the Crystallography Open Database"}, "values": {"bulk_modulus_GPa": 97.3, "shear_modulus_GPa": 49.0, "young_modulus_GPa": 126, "poisson_ratio": 0.28, "elastically_stable": true, "elastic_constants_GPa": {"C11": 130, "C12": 57.3, "C13": 64.1, "C22": 192, "C23": 66.4, "C33": 200, "C44": 63.9, "C55": 45.9, "C66": 36.4, "C14": 0.8, "C15": -5.0, "C16": -8.6, "C24": 4.1, "C25": 4.3, "C26": 7.6, "C34": 13.5, "C35": -4.9, "C36": 2.2, "C45": -1.5, "C46": 0.8, "C56": -6.4}, "density_g_per_cm3": 4.79, "hydrostatic_bulk_modulus_GPa": 94.9, "bulk_modulus_bounds_GPa": [94.9, 99.8], "shear_modulus_bounds_GPa": [46.5, 51.6], "universal_anisotropy_index": 0.59, "bulk_over_shear_modulus": 1.99, "young_moduli_along_x_y_z_GPa": [97.2, 154, 157], "linear_compressibilities_along_x_y_z_per_TPa": [5.38, 2.74, 2.42], "longitudinal_sound_speed_km_per_s": 5.83, "transverse_sound_speed_km_per_s": 3.2, "mean_sound_speed_km_per_s": 3.57, "debye_temperature_K": 425, "minimum_lattice_thermal_conductivity_W_per_m_K": 1.1}, "ground_state": {"method": "r²SCAN", "program": "dft", "energy_above_hull_meV_per_atom": 0, "magnetic_order": "none"}, "notes_on_the_results": {"notes": ["The remaining notes are on the crystal's structure and ground state.", "At its size, the gap in r²SCAN is typically 20 to 40% too narrow, by our tests, and can be under half the real one."]}, "run_times": {"this_property": ["r²SCAN relaxation in a fixed cell for the elastic constants, 13 runs (12 atoms, 294 k-points): from 35 s (4 steps) to 1.8 min (6 steps) on 16 vCPUs, summing to 14 min."]}}